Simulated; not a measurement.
{"series": "insertion in a surface bond, as the site's atoms change (reaction: GaCH₃(g) + H* → GaH(CH₃)*; crystal: Si; face: (001)-2×1; cover of the other sites: H)", "what_changes": "the site's atoms", "about": "These values are gathered from the members' own records, and the series may have further members that aren't given here. A pair of members is compared in the methods that have both. The methods disagree on it if two put it in opposite orders, each by more than any stated margin, and it's otherwise too close to tell if one is within that margin. Signs are counted likewise. A percentage is null where the mean size is within the margin. Agreement between methods doesn't show that they're right.", "quantities": [{"quantity": "the barrier from the lowest earlier minimum on the surface to the saddle, in eV", "methods_and_checks": ["Plane-wave PAW DFT on slabs in VASP 6.6.1, with no zero-point terms. A learned potential proposed the structures, r²SCAN+rVV10 converged them, and any other method is a single point on those. This sort of step hasn't been checked against measurements. Where 17 of our saddles' energies from the gas were set against experiments, mostly for small molecules on silicon and metals, r²SCAN+rVV10 was off by 0.38 eV on average (70% of their mean size), and too low in 16. On the same structures the error was 0.30 eV (55%) in rev-vdW-DF2, 0.28 eV (51%) in RPBE. These checks, and any counts of repeated searches, are from calculations in our DFT code, another code. On our DFT code's structures for 81 cases, VASP's barriers and energies differed from that code's by a mean 0.016 eV in r²SCAN+rVV10 (1.4% of their mean size), by 0.009 eV or less in HSE06-D3(BJ) and RPBE (under 1%), and by 0.031 eV in rev-vdW-DF2 (3%). In the 38 quickest of 64 cases that were repeated whole, r²SCAN+rVV10's values differed by a median 0.013 eV (1%). But three of those searches ended with another path or site, and had values up to fourfold, or 1.5 eV, apart. RPBE has no dispersion term, so can put a state that dispersion binds, as it does a large adsorbed molecule, far too high. The methods' agreement is therefore also counted without it. A value “on a cluster” is a hybrid's on the slab, corrected to the named method on a cluster that is cut from it, and so isn't independent of that hybrid's."], "members": [{"member": "at a surface Ge atom next to Ge", "r²SCAN+rVV10": 0.65, "HSE06-D3(BJ)": 0.86, "rev-vdW-DF2": 0.61, "RPBE": 0.81, "ωB97M-V on a cluster": 1.18}, {"member": "at a surface Ge atom next to Si", "r²SCAN+rVV10": 0.77, "HSE06-D3(BJ)": 1.02, "rev-vdW-DF2": 0.76, "RPBE": 0.73, "ωB97M-V on a cluster": 1.2}, {"member": "at a surface Si atom", "r²SCAN+rVV10": 0.74, "HSE06-D3(BJ)": 0.9, "rev-vdW-DF2": 0.79, "RPBE": 0.8, "ωB97M-V on a cluster": 0.93}], "agreement": {"margin": 0.03, "all methods but RPBE and ωB97M-V on a cluster": {"on_each_member's_sign": {"agree": 3, "disagree": 0}, "on_each_pair's_order": {"agree": 2, "disagree": 0, "too_close_to_tell": 1}}, "all methods": {"on_each_member's_sign": {"agree": 3, "disagree": 0}, "on_each_pair's_order": {"agree": 0, "disagree": 3}}, "HSE06-D3(BJ) against r²SCAN+rVV10": {"on_each_member's_sign": {"agree": 3, "disagree": 0}, "on_each_pair's_order": {"agree": 2, "disagree": 0, "too_close_to_tell": 1}, "mean_difference": 0.207, "mean_absolute_difference_as_percent_of_the_mean_size": 28.7, "mean_absolute_difference_in_changes_between_members_as_percent_of_their_mean_size": 75.0}, "rev-vdW-DF2 against r²SCAN+rVV10": {"on_each_member's_sign": {"agree": 3, "disagree": 0}, "on_each_pair's_order": {"agree": 2, "disagree": 0, "too_close_to_tell": 1}, "mean_difference": 0.0, "mean_absolute_difference_as_percent_of_the_mean_size": 4.6, "mean_absolute_difference_in_changes_between_members_as_percent_of_their_mean_size": 75.0}, "RPBE against r²SCAN+rVV10": {"on_each_member's_sign": {"agree": 3, "disagree": 0}, "on_each_pair's_order": {"agree": 0, "disagree": 1, "too_close_to_tell": 2}, "mean_difference": 0.06, "mean_absolute_difference_as_percent_of_the_mean_size": 12.0, "mean_absolute_difference_in_changes_between_members_as_percent_of_their_mean_size": 166.7}, "ωB97M-V on a cluster against r²SCAN+rVV10": {"on_each_member's_sign": {"agree": 3, "disagree": 0}, "on_each_pair's_order": {"agree": 0, "disagree": 1, "too_close_to_tell": 2}, "mean_difference": 0.383, "mean_absolute_difference_as_percent_of_the_mean_size": 53.2, "mean_absolute_difference_in_changes_between_members_as_percent_of_their_mean_size": 283.3}}}, {"quantity": "the largest rise on the whole way from the reactants to the products, any desorption included, in eV", "methods_and_checks": ["Plane-wave PAW DFT on slabs in VASP 6.6.1, with no zero-point terms. A learned potential proposed the structures, r²SCAN+rVV10 converged them, and any other method is a single point on those. This sort of step hasn't been checked against measurements. Where 17 of our saddles' energies from the gas were set against experiments, mostly for small molecules on silicon and metals, r²SCAN+rVV10 was off by 0.38 eV on average (70% of their mean size), and too low in 16. On the same structures the error was 0.30 eV (55%) in rev-vdW-DF2, 0.28 eV (51%) in RPBE. These checks, and any counts of repeated searches, are from calculations in our DFT code, another code. On our DFT code's structures for 81 cases, VASP's barriers and energies differed from that code's by a mean 0.016 eV in r²SCAN+rVV10 (1.4% of their mean size), by 0.009 eV or less in HSE06-D3(BJ) and RPBE (under 1%), and by 0.031 eV in rev-vdW-DF2 (3%). In the 38 quickest of 64 cases that were repeated whole, r²SCAN+rVV10's values differed by a median 0.013 eV (1%). But three of those searches ended with another path or site, and had values up to fourfold, or 1.5 eV, apart. RPBE has no dispersion term, so can put a state that dispersion binds, as it does a large adsorbed molecule, far too high. The methods' agreement is therefore also counted without it. A value “on a cluster” is a hybrid's on the slab, corrected to the named method on a cluster that is cut from it, and so isn't independent of that hybrid's."], "members": [{"member": "at a surface Ge atom next to Ge", "r²SCAN+rVV10": 0.65, "HSE06-D3(BJ)": 0.86, "rev-vdW-DF2": 0.61, "RPBE": 0.81, "ωB97M-V on a cluster": 1.18}, {"member": "at a surface Ge atom next to Si", "r²SCAN+rVV10": 0.77, "HSE06-D3(BJ)": 1.02, "rev-vdW-DF2": 0.76, "RPBE": 0.73, "ωB97M-V on a cluster": 1.2}, {"member": "at a surface Si atom", "r²SCAN+rVV10": 0.74, "HSE06-D3(BJ)": 0.9, "rev-vdW-DF2": 0.79, "RPBE": 0.8, "ωB97M-V on a cluster": 0.93}], "agreement": {"margin": 0.03, "all methods but RPBE and ωB97M-V on a cluster": {"on_each_member's_sign": {"agree": 3, "disagree": 0}, "on_each_pair's_order": {"agree": 2, "disagree": 0, "too_close_to_tell": 1}}, "all methods": {"on_each_member's_sign": {"agree": 3, "disagree": 0}, "on_each_pair's_order": {"agree": 0, "disagree": 3}}, "HSE06-D3(BJ) against r²SCAN+rVV10": {"on_each_member's_sign": {"agree": 3, "disagree": 0}, "on_each_pair's_order": {"agree": 2, "disagree": 0, "too_close_to_tell": 1}, "mean_difference": 0.207, "mean_absolute_difference_as_percent_of_the_mean_size": 28.7, "mean_absolute_difference_in_changes_between_members_as_percent_of_their_mean_size": 75.0}, "rev-vdW-DF2 against r²SCAN+rVV10": {"on_each_member's_sign": {"agree": 3, "disagree": 0}, "on_each_pair's_order": {"agree": 2, "disagree": 0, "too_close_to_tell": 1}, "mean_difference": 0.0, "mean_absolute_difference_as_percent_of_the_mean_size": 4.6, "mean_absolute_difference_in_changes_between_members_as_percent_of_their_mean_size": 75.0}, "RPBE against r²SCAN+rVV10": {"on_each_member's_sign": {"agree": 3, "disagree": 0}, "on_each_pair's_order": {"agree": 0, "disagree": 1, "too_close_to_tell": 2}, "mean_difference": 0.06, "mean_absolute_difference_as_percent_of_the_mean_size": 12.0, "mean_absolute_difference_in_changes_between_members_as_percent_of_their_mean_size": 166.7}, "ωB97M-V on a cluster against r²SCAN+rVV10": {"on_each_member's_sign": {"agree": 3, "disagree": 0}, "on_each_pair's_order": {"agree": 0, "disagree": 1, "too_close_to_tell": 2}, "mean_difference": 0.383, "mean_absolute_difference_as_percent_of_the_mean_size": 53.2, "mean_absolute_difference_in_changes_between_members_as_percent_of_their_mean_size": 283.3}}}, {"quantity": "the saddle's energy from the gas, in eV", "methods_and_checks": ["Plane-wave PAW DFT on slabs in VASP 6.6.1, with no zero-point terms. A learned potential proposed the structures, r²SCAN+rVV10 converged them, and any other method is a single point on those. This sort of step hasn't been checked against measurements. Where 17 of our saddles' energies from the gas were set against experiments, mostly for small molecules on silicon and metals, r²SCAN+rVV10 was off by 0.38 eV on average (70% of their mean size), and too low in 16. On the same structures the error was 0.30 eV (55%) in rev-vdW-DF2, 0.28 eV (51%) in RPBE. These checks, and any counts of repeated searches, are from calculations in our DFT code, another code. On our DFT code's structures for 81 cases, VASP's barriers and energies differed from that code's by a mean 0.016 eV in r²SCAN+rVV10 (1.4% of their mean size), by 0.009 eV or less in HSE06-D3(BJ) and RPBE (under 1%), and by 0.031 eV in rev-vdW-DF2 (3%). In the 38 quickest of 64 cases that were repeated whole, r²SCAN+rVV10's values differed by a median 0.013 eV (1%). But three of those searches ended with another path or site, and had values up to fourfold, or 1.5 eV, apart. RPBE has no dispersion term, so can put a state that dispersion binds, as it does a large adsorbed molecule, far too high. The methods' agreement is therefore also counted without it. A value “on a cluster” is a hybrid's on the slab, corrected to the named method on a cluster that is cut from it, and so isn't independent of that hybrid's."], "members": [{"member": "at a surface Ge atom next to Ge", "r²SCAN+rVV10": -0.03, "HSE06-D3(BJ)": 0.05, "rev-vdW-DF2": 0.02, "RPBE": 0.78, "ωB97M-V on a cluster": 0.69}, {"member": "at a surface Ge atom next to Si", "r²SCAN+rVV10": 0.09, "HSE06-D3(BJ)": 0.21, "rev-vdW-DF2": 0.16, "RPBE": 0.7, "ωB97M-V on a cluster": 0.72}, {"member": "at a surface Si atom", "r²SCAN+rVV10": 0.06, "HSE06-D3(BJ)": 0.09, "rev-vdW-DF2": 0.18, "RPBE": 0.76, "ωB97M-V on a cluster": 0.44}], "agreement": {"margin": 0.03, "all methods but RPBE and ωB97M-V on a cluster": {"on_each_member's_sign": {"agree": 2, "disagree": 0, "too_close_to_tell": 1}, "on_each_pair's_order": {"agree": 2, "disagree": 0, "too_close_to_tell": 1}}, "all methods": {"on_each_member's_sign": {"agree": 2, "disagree": 0, "too_close_to_tell": 1}, "on_each_pair's_order": {"agree": 0, "disagree": 3}}, "HSE06-D3(BJ) against r²SCAN+rVV10": {"on_each_member's_sign": {"agree": 2, "disagree": 0, "too_close_to_tell": 1}, "on_each_pair's_order": {"agree": 2, "disagree": 0, "too_close_to_tell": 1}, "mean_difference": 0.0767, "mean_absolute_difference_as_percent_of_the_mean_size": 127.8, "mean_absolute_difference_in_changes_between_members_as_percent_of_their_mean_size": 75.0}, "rev-vdW-DF2 against r²SCAN+rVV10": {"on_each_member's_sign": {"agree": 2, "disagree": 0, "too_close_to_tell": 1}, "on_each_pair's_order": {"agree": 2, "disagree": 0, "too_close_to_tell": 1}, "mean_difference": 0.08, "mean_absolute_difference_as_percent_of_the_mean_size": 133.3, "mean_absolute_difference_in_changes_between_members_as_percent_of_their_mean_size": 58.3}, "RPBE against r²SCAN+rVV10": {"on_each_member's_sign": {"agree": 2, "disagree": 0, "too_close_to_tell": 1}, "on_each_pair's_order": {"agree": 0, "disagree": 1, "too_close_to_tell": 2}, "mean_difference": 0.707, "mean_absolute_difference_as_percent_of_the_mean_size": 1177.8, "mean_absolute_difference_in_changes_between_members_as_percent_of_their_mean_size": 166.7}, "ωB97M-V on a cluster against r²SCAN+rVV10": {"on_each_member's_sign": {"agree": 2, "disagree": 0, "too_close_to_tell": 1}, "on_each_pair's_order": {"agree": 0, "disagree": 1, "too_close_to_tell": 2}, "mean_difference": 0.577, "mean_absolute_difference_as_percent_of_the_mean_size": 961.1, "mean_absolute_difference_in_changes_between_members_as_percent_of_their_mean_size": 283.3}}}, {"quantity": "the adsorption energy, in eV", "methods_and_checks": ["Plane-wave PAW DFT on slabs in VASP 6.6.1, with no zero-point terms. A learned potential proposed the structures, r²SCAN+rVV10 converged them, and any other method is a single point on those. This sort of step hasn't been checked against measurements. Where 17 of our saddles' energies from the gas were set against experiments, mostly for small molecules on silicon and metals, r²SCAN+rVV10 was off by 0.38 eV on average (70% of their mean size), and too low in 16. On the same structures the error was 0.30 eV (55%) in rev-vdW-DF2, 0.28 eV (51%) in RPBE. These checks, and any counts of repeated searches, are from calculations in our DFT code, another code. On our DFT code's structures for 81 cases, VASP's barriers and energies differed from that code's by a mean 0.016 eV in r²SCAN+rVV10 (1.4% of their mean size), by 0.009 eV or less in HSE06-D3(BJ) and RPBE (under 1%), and by 0.031 eV in rev-vdW-DF2 (3%). In the 38 quickest of 64 cases that were repeated whole, r²SCAN+rVV10's values differed by a median 0.013 eV (1%). But three of those searches ended with another path or site, and had values up to fourfold, or 1.5 eV, apart. RPBE has no dispersion term, so can put a state that dispersion binds, as it does a large adsorbed molecule, far too high. The methods' agreement is therefore also counted without it. A value “on a cluster” is a hybrid's on the slab, corrected to the named method on a cluster that is cut from it, and so isn't independent of that hybrid's."], "members": [{"member": "at a surface Ge atom next to Ge", "r²SCAN+rVV10": -0.68, "HSE06-D3(BJ)": -0.81, "rev-vdW-DF2": -0.6, "RPBE": -0.03, "ωB97M-V on a cluster": -0.5}, {"member": "at a surface Ge atom next to Si", "r²SCAN+rVV10": -0.68, "HSE06-D3(BJ)": -0.8, "rev-vdW-DF2": -0.6, "RPBE": -0.03, "ωB97M-V on a cluster": -0.49}, {"member": "at a surface Si atom", "r²SCAN+rVV10": -0.68, "HSE06-D3(BJ)": -0.81, "rev-vdW-DF2": -0.6, "RPBE": -0.04, "ωB97M-V on a cluster": -0.48}], "agreement": {"margin": 0.03, "all methods but RPBE and ωB97M-V on a cluster": {"on_each_member's_sign": {"agree": 3, "disagree": 0}, "on_each_pair's_order": {"agree": 0, "disagree": 0, "too_close_to_tell": 3}}, "all methods": {"on_each_member's_sign": {"agree": 1, "disagree": 0, "too_close_to_tell": 2}, "on_each_pair's_order": {"agree": 0, "disagree": 0, "too_close_to_tell": 3}}, "HSE06-D3(BJ) against r²SCAN+rVV10": {"on_each_member's_sign": {"agree": 3, "disagree": 0}, "on_each_pair's_order": {"agree": 0, "disagree": 0, "too_close_to_tell": 3}, "mean_difference": -0.127, "mean_absolute_difference_as_percent_of_the_mean_size": 18.6, "mean_absolute_difference_in_changes_between_members_as_percent_of_their_mean_size": null}, "rev-vdW-DF2 against r²SCAN+rVV10": {"on_each_member's_sign": {"agree": 3, "disagree": 0}, "on_each_pair's_order": {"agree": 0, "disagree": 0, "too_close_to_tell": 3}, "mean_difference": 0.08, "mean_absolute_difference_as_percent_of_the_mean_size": 11.8, "mean_absolute_difference_in_changes_between_members_as_percent_of_their_mean_size": null}, "RPBE against r²SCAN+rVV10": {"on_each_member's_sign": {"agree": 1, "disagree": 0, "too_close_to_tell": 2}, "on_each_pair's_order": {"agree": 0, "disagree": 0, "too_close_to_tell": 3}, "mean_difference": 0.647, "mean_absolute_difference_as_percent_of_the_mean_size": 95.1, "mean_absolute_difference_in_changes_between_members_as_percent_of_their_mean_size": null}, "ωB97M-V on a cluster against r²SCAN+rVV10": {"on_each_member's_sign": {"agree": 3, "disagree": 0}, "on_each_pair's_order": {"agree": 0, "disagree": 0, "too_close_to_tell": 3}, "mean_difference": 0.19, "mean_absolute_difference_as_percent_of_the_mean_size": 27.9, "mean_absolute_difference_in_changes_between_members_as_percent_of_their_mean_size": null}}}, {"quantity": "the reaction energy, in eV", "methods_and_checks": ["Plane-wave PAW DFT on slabs in VASP 6.6.1, with no zero-point terms. A learned potential proposed the structures, r²SCAN+rVV10 converged them, and any other method is a single point on those. This sort of step hasn't been checked against measurements. Where 17 of our saddles' energies from the gas were set against experiments, mostly for small molecules on silicon and metals, r²SCAN+rVV10 was off by 0.38 eV on average (70% of their mean size), and too low in 16. On the same structures the error was 0.30 eV (55%) in rev-vdW-DF2, 0.28 eV (51%) in RPBE. These checks, and any counts of repeated searches, are from calculations in our DFT code, another code. On our DFT code's structures for 81 cases, VASP's barriers and energies differed from that code's by a mean 0.016 eV in r²SCAN+rVV10 (1.4% of their mean size), by 0.009 eV or less in HSE06-D3(BJ) and RPBE (under 1%), and by 0.031 eV in rev-vdW-DF2 (3%). In the 38 quickest of 64 cases that were repeated whole, r²SCAN+rVV10's values differed by a median 0.013 eV (1%). But three of those searches ended with another path or site, and had values up to fourfold, or 1.5 eV, apart. RPBE has no dispersion term, so can put a state that dispersion binds, as it does a large adsorbed molecule, far too high. The methods' agreement is therefore also counted without it. A value “on a cluster” is a hybrid's on the slab, corrected to the named method on a cluster that is cut from it, and so isn't independent of that hybrid's."], "members": [{"member": "at a surface Ge atom next to Ge", "r²SCAN+rVV10": -1.55, "HSE06-D3(BJ)": -1.56, "rev-vdW-DF2": -1.3, "RPBE": -0.85, "ωB97M-V on a cluster": -1.34}, {"member": "at a surface Ge atom next to Si", "r²SCAN+rVV10": -1.49, "HSE06-D3(BJ)": -1.46, "rev-vdW-DF2": -1.22, "RPBE": -0.77, "ωB97M-V on a cluster": -1.24}, {"member": "at a surface Si atom", "r²SCAN+rVV10": -1.32, "HSE06-D3(BJ)": -1.35, "rev-vdW-DF2": -1.08, "RPBE": -0.7, "ωB97M-V on a cluster": -1.09}], "agreement": {"margin": 0.03, "all methods but RPBE and ωB97M-V on a cluster": {"on_each_member's_sign": {"agree": 3, "disagree": 0}, "on_each_pair's_order": {"agree": 3, "disagree": 0}}, "all methods": {"on_each_member's_sign": {"agree": 3, "disagree": 0}, "on_each_pair's_order": {"agree": 3, "disagree": 0}}, "HSE06-D3(BJ) against r²SCAN+rVV10": {"on_each_member's_sign": {"agree": 3, "disagree": 0}, "on_each_pair's_order": {"agree": 3, "disagree": 0}, "mean_difference": -0.00333, "mean_absolute_difference_as_percent_of_the_mean_size": 1.6, "mean_absolute_difference_in_changes_between_members_as_percent_of_their_mean_size": 26.1}, "rev-vdW-DF2 against r²SCAN+rVV10": {"on_each_member's_sign": {"agree": 3, "disagree": 0}, "on_each_pair's_order": {"agree": 3, "disagree": 0}, "mean_difference": 0.253, "mean_absolute_difference_as_percent_of_the_mean_size": 17.4, "mean_absolute_difference_in_changes_between_members_as_percent_of_their_mean_size": 13.0}, "RPBE against r²SCAN+rVV10": {"on_each_member's_sign": {"agree": 3, "disagree": 0}, "on_each_pair's_order": {"agree": 3, "disagree": 0}, "mean_difference": 0.68, "mean_absolute_difference_as_percent_of_the_mean_size": 46.8, "mean_absolute_difference_in_changes_between_members_as_percent_of_their_mean_size": 43.5}, "ωB97M-V on a cluster against r²SCAN+rVV10": {"on_each_member's_sign": {"agree": 3, "disagree": 0}, "on_each_pair's_order": {"agree": 3, "disagree": 0}, "mean_difference": 0.23, "mean_absolute_difference_as_percent_of_the_mean_size": 15.8, "mean_absolute_difference_in_changes_between_members_as_percent_of_their_mean_size": 17.4}}}]}